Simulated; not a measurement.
{"formula": "Li2ScNpF8", "space_group": "C2", "property": "effective masses", "method": {"name": "r²SCAN without spin–orbit coupling or phonons, as the bare bands' conductivity masses, averaged over each edge's carriers at 300 K", "program": "The DFT code and BoltzTraP2 26.3.1"}, "notes": ["A carrier's mass is the harmonic mean over directions.", "The distance to the next band is the least at one k-point, among the states within 0.1 eV of the edge.", "A density-of-states mass is that of one band with both spins which would hold as many carriers.", "The moments are held in their order, which a real crystal may have lost at 300 K. Another order, even of nearly the same energy, can halve or double a heavy mass.", "Values are capped at 50 mₑ. A heavier mass is only rough, and the interpolation's noise can make it far too light.", "In reality an actinide's 5f bands are much changed by spin–orbit coupling and by correlation, which are left out, so the figures for any edge that is made of them are only a rough guide.", "Coordinates of k are in the reciprocal axes of the conventional cell.", "The remaining notes are on the crystal's structure and ground state.", "A partly filled 5f shell has several states in r²SCAN, and a calculation can end in one that is up to 0.1 eV per atom above the lowest, with another gap and another ranking of the magnetic orders.", "The ground state's moments on neptunium are the spins alone, without the orbital moments that spin–orbit coupling brings. The real moments on neptunium, and their order, may be quite different, or they may vanish.", "r²SCAN puts the filled 5f levels of neptunium too high and the empty ones too low, so the real gap may be much wider than r²SCAN's, as it was by 1.5 to 2 eV in our tests of three dioxides.", "With spin–orbit coupling a gap in r²SCAN is usually too narrow, so it needn't be nearer the real one than the gap without.", "r²SCAN can choose the wrong magnetic order, or give one to a crystal that really has none."], "caution": "Some of these results are doubtful; see the notes after them.", "structure": {"cell": {"a": 7.223, "b": 10.779, "c": 5.108, "beta": 134.15}, "sites": [["Li", "2a", 0, 0, 0], ["Li", "2b", 0, 0.2415, 0.5], ["Sc", "2a", 0, 0.4948, 0], ["Np", "2b", 0, 0.7468, 0.5], ["F", "4c", 0.1395, 0.332, 0.3563], ["F", "4c", 0.1845, 0.9245, 0.9028], ["F", "4c", 0.2127, 0.5641, 0.5261], ["F", "4c", 0.2183, 0.6563, 0.0715]], "relaxed_in": "r²SCAN", "starting_structure": "a calculated one from the Alexandria database"}, "values": {"electron_mass_mₑ": 14, "electron_masses_by_direction_mₑ": {"along b": 11, "at 3° from [10−1]": 14, "at 22° from the normal to the ab plane": 19}, "electron_density_of_states_mass_mₑ": 6.4, "effective_density_of_conduction_states_at_300_K_per_cm3": 4e+20, "conduction_bottom_at": "zone-boundary point k = (1, 0, −0.5)", "distance_to_the_next_conduction_band_of_its_spin_eV": 0.27, "distance_to_the_conduction_bottom_of_the_other_spin_eV": 0.08, "hole_mass_mₑ": "over 50", "hole_masses_by_direction_mₑ": {"normal to the bc plane": "over 50", "along c": "over 50", "along b": "over 50"}, "hole_density_of_states_mass_mₑ": 41, "effective_density_of_valence_states_at_300_K_per_cm3": 6.6e+21, "valence_top_at": "zone-boundary point k = (0, 1, 0)", "distance_to_the_next_valence_band_of_its_spin_eV": 0.01, "distance_to_the_valence_top_of_the_other_spin_eV": "over 3"}, "ground_state": {"method": "r²SCAN", "program": "dft", "energy_above_hull_meV_per_atom": 40, "magnetic_order": "ferromagnetic", "kind_of_order_is_decided_in_this_method": false}, "notes_on_the_results": {"notes": ["Holes, whose edge lies at the zone-boundary point k = (0, 1, 0): 510 mₑ normal to the bc plane, 770 along c and 1300 along b, with a harmonic mean of 740. Their density-of-states mass, that of one band with both spins which would hold as many carriers as all their valleys do, is 41.1 mₑ. At the edge's own wavevector, the next band of its spin lies 0.04 eV lower. Among the states within 0.1 eV of the edge, that vertical distance falls to about 0.01 eV. The other spin's edge lies about 5.20 eV lower.", "The gap of these bands, 1.72 eV, is well under HSE06's, 3.53, so their edges may be other states than the real ones, or have other shapes.", "The remaining notes are on the crystal's structure and ground state.", "The magnetic order is undecided, since the lowest states are too close to rank with confidence."], "on_the_method": {"known_error": "We have no test on magnets or on bands as narrow as its electrons' and holes', whose masses depend strongly on the functional, and whose real carriers often hop as small polarons."}}, "run_times": {"this_property": ["r²SCAN single point with band energies, 4 runs (12 atoms, 256 k-points, spin-polarised): from 62 s (bands at 73 k-points) to 2.1 min (bands at 320 k-points) on 16 vCPUs (Intel Xeon), summing to 7.0 min.", "BoltzTraP2, band interpolation and Boltzmann transport (12 atoms, 9 bands, 157 irreducible k-points): 10 s on 4 vCPUs (AMD EPYC).", "Together these used 1.9 vCPU-hours."]}}